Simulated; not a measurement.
{"formula": "BaSb2O6", "space_group": "P-31m", "property": "point defect", "of": {"defect": "interstitial Ba"}, "method": {"name": "HSE06 supercell at one k-point, with the atoms held where r²SCAN left them after a search in PBEsol, and corrected for its size", "program": "VASP 6.6.1, with our DFT code for the band gap and the permittivities, and pydefect 0.10.1 for the correction", "known_error": "This sort of defect wasn't checked systematically, but donors' levels deeper than 0.1 eV were 0.3 eV from measured ones on average, and anion vacancies' 0.5 eV."}, "notes": ["Charges from +2 to 0 were calculated, in a supercell of 72 atoms whose images lie 10.6 Å apart. There, at one mean-value k-point, away from Γ, VASP relaxed seven defect structures with PBEsol, and then, with r²SCAN, the best at each charge that the defect held. A relaxation stops, often at its first step in the second functional, once it is predicted to gain under 4 meV more in the first or 8 meV in the second, and that gain is counted. One that runs out of steps may have up to 50 meV left. The size correction (after Kumagai and Oba) uses a static permittivity of 7.7 to 10.1 by axis.", "Only its likeliest places were calculated, so a lower one may have been missed. Only the nearest neighbours are listed, so longer bonds may be left out.", "The remaining notes are on the crystal's structure and ground state.", "The gap in r²SCAN is typically 20 to 30% too narrow, by our tests."], "caution": "Some of these results are doubtful; see the notes after them.", "structure": {"cell": {"a": 5.323, "c": 5.808}, "sites": [["Ba", "1a", 0, 0, 0], ["Sb", "2d", "1/3", "2/3", 0.5], ["O", "6k", 0.3851, 0, 0.6928]], "relaxed_in": "r²SCAN", "starting_structure": "a measured one from the Crystallography Open Database"}, "values": {"host_band_gap_eV": 4.83, "stable_charges": null, "transition_levels": [{"charges": "+2/+1", "above_valence_band_eV": null, "below_conduction_band_eV": null}, {"charges": "+1/0", "above_valence_band_eV": null, "below_conduction_band_eV": null}]}, "ground_state": {"method": "r²SCAN", "program": "our DFT code", "energy_above_hull_meV_per_atom": 0, "magnetic_order": "none"}, "notes_on_the_results": {"notes": ["VASP then ran HSE06 on two of the defect's structures and on the perfect cell, with the atoms held. Those are the states that were stable in r²SCAN or might become so, and the hybrid hasn't tested any other charge. The valence-band top is the perfect cell's highest level, moved by r²SCAN's step from its k-point to the true top, and the gap of 4.8 eV is HSE06's by our DFT code. These values leave out spin–orbit coupling, which hardly changes the ground state's gap.", "As the Fermi level rises through the gap, the defect's charge seems to go from +2 to +1, then 0. (+2/+1) isn't settled: at a charge of +1, the study in r²SCAN, with self-interaction taken out, traps its electron, and the hybrid binds it less than that study does, and by under 0.6 eV if at all, on a structure from that study. (+1/0) isn't settled: at a charge of +1, the study in r²SCAN, with self-interaction taken out, traps its electron, and the hybrid binds it less than that study does, and by under 0.6 eV if at all, on a structure from that study. It isn't known whether the defect can turn negative.", "Counting from the valence-band top, the study from r²SCAN's energies, in the same gap, has (+2/+1) at 3.79 eV; (+1/0) not settled. That study's energy at a charge of +1 isn't plain r²SCAN's, whose self-interaction tends to spread a carrier. The trapped electron's energy is taken from its orbital, as calculated in the same structure without that carrier. Not all of that study's levels are settled.", "At a charge of +2, it has 6 O at 2.58 Å.", "With self-interaction taken out, the study in r²SCAN traps an electron 1.04 eV from the conduction-band bottom, at a charge of +1. Methods can differ by half an eV or more on such a carrier, even on one structure.", "These further numbers aren't settled. A state at a charge of +1 isn't counted, since a carrier is bound less than in r²SCAN with its self-interaction taken out. If it is counted, then by HSE06's own states, at +2 and +1, (+2/+1) lies 0.29 eV below the conduction-band bottom.", "HSE06 often makes so wide a gap too narrow, by a few tenths of an eV or, in the widest, by over 2 eV, so levels may lie further from one edge or both than is given, and one just inside the true gap may be missed.", "The remaining notes are on the crystal's structure and ground state.", "Learned potentials relaxed some other structures of this formula and put them higher, and DFT didn't calculate them, so one may still be lower."]}, "run_times": {"this_property": ["Our DFT code, r²SCAN single point (9 atoms, 81 k-points): 6 s on 4 vCPUs (AMD EPYC).", "Our DFT code, HSE06 single point with band energies (9 atoms, 4×4×4 k-mesh, bands at 2 k-points): 26 s on 16 vCPUs (AMD EPYC).", "Our DFT code, r²SCAN single point with band energies (9 atoms, 180 k-points, bands at 4 k-points): 10 s on 4 vCPUs (AMD EPYC).", "Our DFT code, r²SCAN DFPT Γ-point phonons, permittivity and Born charges with their ground state (9 atoms, 81 k-points, further k-points of its own for the field's response): 18 s on 16 vCPUs (AMD EPYC).", "pydefect, finite-size charge corrections, 13 runs: 2 to 6 s each on 4 vCPUs (AMD EPYC), summing to 43 s.", "Its runs, timed or not, include those on the perfect crystal, and the semilocal search for the defect's structures."]}}